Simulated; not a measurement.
{"formula": "La2Pt3Ga", "space_group": "Fmmm", "property": "plasma frequency and Fermi velocity", "method": {"name": "r²SCAN", "program": "The DFT code and BoltzTraP2 26.3.1", "known_error": "In our tests on 28 metals, its plasma frequencies missed the measured ones by 13% in the median and were mostly too high, most of all in the magnets Fe and FeSn, at 1.7 and 2.6 times the measured."}, "notes": ["BoltzTraP2 interpolated the bands from 2293 irreducible k-points. The sums over the Fermi surface are at 300 K, without spin–orbit coupling. The plasma frequency is Drude's, unscreened. All electrons are taken to have one mean free path λ, which isn't calculated. Correlations that make electrons heavier are left out."], "values": {"plasma_frequency_eV": 2.88, "rms_fermi_velocity_1e5_m_per_s": 3.61, "resistivity_times_mean_free_path_1e-16_ohm_m2": 23.0, "lowest_plasma_frequency_eV": 2.47, "highest_plasma_frequency_eV": 3.15, "resistivity_times_mean_free_path_along_best_axis_1e-16_ohm_m2": 20.9, "resistivity_times_mean_free_path_along_worst_axis_1e-16_ohm_m2": 28.4}, "structure": {"cell": {"a": 7.951, "b": 9.053, "c": 15.186}, "sites": [["La", "8f", 0.25, 0.25, 0.25], ["La", "8g", 0.2443, 0, 0], ["Pt", "8i", 0, 0, 0.1689], ["Pt", "16m", 0, 0.2367, 0.4124], ["Ga", "8i", 0, 0, 0.3319]], "relaxed_in": "r²SCAN", "starting_structure": "a calculated one from the Alexandria database"}, "ground_state": {"method": "r²SCAN", "program": "dft", "energy_above_hull_meV_per_atom": 41, "magnetic_order": "none"}, "notes_on_the_results": {"notes": ["The plasma frequency is 3.15 eV along a, 2.99 along c and 2.47 along b, with a root mean square of 2.88. On their own k-mesh, these sums have 0.55 states per eV and atom at the Fermi level.", "The resistivity times λ is 20.9 × 10⁻¹⁶ Ω m² along c, 21.1 along a and 28.4 along b, with a harmonic mean of 23.0."]}, "run_times": {"this_property": ["r²SCAN single point with band energies, 11 runs (12 atoms, 189 k-points): from 10 s (bands at 56 k-points) to 49 s (bands at 861 k-points) on 16 vCPUs (AMD EPYC), summing to 6.2 min.", "BoltzTraP2, band interpolation and Boltzmann transport, 5 runs (12 atoms, 7 bands): from 3 s (56 irreducible k-points) to 41 s (2,293 irreducible k-points) on 4 vCPUs (AMD EPYC), summing to 57 s.", "Together these used 1.7 vCPU-hours."]}}